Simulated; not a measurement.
{"formula": "Cs2HfF6", "space_group": "P-3m1", "property": "lattice thermal conductivity", "of": {"temperature_K": 300}, "method": {"name": "the phonons' Boltzmann equation with three-phonon, four-phonon and isotope scattering, and wave-like tunnelling between branches, on forces from r²SCAN", "program": "The DFT code, phono3py 4.13 and FourPhonon 1.3, with our own scripts for the force constants", "known_error": "In our tests near 300 K, some in PBEsol, crystals that were too anharmonic for this method or had imaginary modes came out at 0.3 to 4 times the measured value."}, "notes": ["Wavevectors q are in the reciprocal axes of the conventional cell.", "The values leave out spin–orbit coupling.", "The remaining notes are on the crystal's structure and ground state.", "The gap of a halide in r²SCAN is typically 25 to 35% too narrow, by our tests."], "caution": "Some of these results are doubtful; see the notes after them.", "structure": {"cell": {"a": 6.382, "c": 4.982}, "sites": [["Cs", "2d", "1/3", "2/3", 0.3033], ["Hf", "1a", 0, 0, 0], ["F", "6i", 0.1514, 0.8486, 0.7778]], "relaxed_in": "r²SCAN", "starting_structure": "a measured one from the Crystallography Open Database"}, "values": {"conductivity_W_per_m_K": null}, "ground_state": {"method": "r²SCAN", "program": "dft", "energy_above_hull_meV_per_atom": 0, "magnetic_order": "none"}, "notes_on_the_results": {"notes": ["The conductivity isn't settled, since at 300 K the calculated widths of its phonons are on average 11.6% of their frequencies, and we trust this perturbation theory only up to 8%. Without four-phonon scattering, whose calculated rates are unsure once they are so high, the mean width would be 4.5%. The fitted force constants give no imaginary phonon.", "The solution itself came to 0.75 W/(m K), as a mean over directions. That and the figures below may be far off, and count as no values. In our tests, crystals that were too anharmonic mostly came out at 0.4 to 0.9 times their measured conductivities, but CuI at 4 times. The force constants were fitted to the forces in 100 randomly displaced supercells, with Born charges found by perturbation theory with r²SCAN.", "By direction, the solution came to 0.76 W/(m K) in the plane of a and b, and 0.73 along c.", "The heat capacity is 1.89 MJ/(m³ K). In displacements as large as classical thermal motion's, the cubic forces are 24% of the harmonic ones. The strongest bonds set that figure, which says little of a loosely held atom. Over all the modes, most of which carry little heat, the phonons' widths are on average 11.6% of their frequencies, and would be 4.5% without four-phonon scattering. Four-phonon collisions make 28% of the scattering of those that carry the heat.", "Half of the heat is carried by phonons below 38 cm⁻¹, and nine tenths below 199, in a spectrum that reaches 579 and whose widest gap runs from 253 to 449. Half is carried by free paths of over 4.5 nm, in modes that hold 2.4% of the heat capacity. Half is carried by phonons that are faster than 1.5 km/s, and half by those that live longer than 2.9 ps. These medians follow whichever modes still carry the heat, so more scattering can raise them.", "By frequency, in steps of 25 cm⁻¹ from zero, the shares of the heat are 31, 36, 15, 2, 1, 1, 2, 4, 4 and 3%, with 3% above 250. By branch, counted from the lowest at each wavevector, the first 6 carry 21, 21, 26, 2, 5 and 3%, and the other 21 together 22%.", "These are the 8 modes with the largest shares of the heat on this mesh of 1,053 wavevectors, each with its number of equivalent wavevectors, its frequency, speed and lifetime, and their joint share: branch 3 at q = (1/9, 0, 0), ×6, 19 cm⁻¹, 2.9 km/s, 14 ps, 5.3%; branch 1 at q = (1/9, 0, 0), ×6, 10 cm⁻¹, 1.5 km/s, 20 ps, 2.1%; branch 3 at q = (1/9, 0, 1/13), ×6, 23 cm⁻¹, 2.6 km/s, 7.5 ps, 1.9%; branch 3 at q = (0, 1/9, 1/13), ×6, 25 cm⁻¹, 2.8 km/s, 6.1 ps, 1.9%; branch 3 at q = (0, 0, 1/13), ×2, 13 cm⁻¹, 2.4 km/s, 24 ps, 1.7%; branch 3 at q = (1/9, 1/9, 1/13), ×12, 35 cm⁻¹, 2.6 km/s, 3.6 ps, 1.5%; branch 2 at q = (1/9, 0, 0), ×6, 11 cm⁻¹, 1.6 km/s, 12 ps, 1.4%; branch 1 at q = (1/9, 0, 1/13), ×6, 12 cm⁻¹, 1.6 km/s, 15 ps, 1.4%. The modes nearest Γ also stand for the longer waves that the mesh misses, so their shares, and those of the lowest frequencies, depend on the mesh. The four-phonon rates are sampled at random, so the lifetime and share of a mode that is scattered mostly that way can be far off.", "It would be 48% higher without four-phonon scattering, the same with one isotope of each element, and the same by relaxation times, which treat every collision as resisting the flow. Tunnelling between modes gives 25% of it, or 0.19 W/(m K), which is left out of the shares of the heat above. Our own correction for the longest sound waves, which phono3py's mesh samples poorly, gives 7% of the conductivity. In grains of 100 nm, whose walls scatter every phonon, it is 0.70 W/(m K), or 93% as much. That includes 0.19 W/(m K) of tunnelling, which was calculated again with the walls' scattering added to the modes' widths. Of the heat in those grains, tunnelling aside, half is carried below 40 cm⁻¹ and nine tenths below 206, and the lowest three branches carry 66%. With tunnelling, the conductivity within such a grain is 0.70 W/(m K) along a, 0.70 along b and 0.68 along c. Tunnelling isn't calculated again for the mean values without four-phonon scattering and with one isotope of each element, but is held at 0.19 W/(m K).", "By the fitted force constants, the lowest optical mode at Γ is 57 cm⁻¹, moving the atoms mostly along c, with 100% of its kinetic energy on Cs; and the lowest mode of the waves that double the cell, at M, is 36 cm⁻¹, moving the atoms mostly perpendicular to c, with 43% of its kinetic energy on Hf, 33% on Cs and 24% on F. Under 40 cm⁻¹ the fit can be off by tens of cm⁻¹, and can hide a weak instability. A mode can be low because its atoms are heavy, so these shares needn't show which atom is held most loosely.", "At 300 K its phonons are strongly damped. Heat then also shifts their frequencies, which is left out, and can change the value by a third or more.", "A separate calculation of its harmonic spectrum, by frozen waves, found no imaginary mode at its own wavevectors.", "The remaining notes are on the crystal's structure and ground state.", "Learned potentials relaxed some other structures of this formula and put them higher, and DFT didn't calculate them, so one may still be lower."]}, "run_times": {"this_property": ["Drawing of randomly displaced supercells: 1 s on 4 vCPUs (Intel Xeon).", "r²SCAN single point, 102 runs: from 8 s (27 atoms, 4 k-points) to 30 s (45 atoms, 6 k-points) on 4 vCPUs, summing to 29 min.", "r²SCAN single point, 2 runs (45 atoms, 9 k-points): 10 to 13 s each on 16 vCPUs (AMD EPYC).", "r²SCAN DFPT permittivity and Born charges with their ground state (9 atoms, 60 k-points, further k-points of its own for the field's response): 18 s on 4 vCPUs (AMD EPYC).", "phono3py and FourPhonon, phonon Boltzmann transport with three-phonon scattering and randomly sampled four-phonon processes, after a fit of force constants to given forces (9 atoms, 1,053 three-phonon q-points): 3.0 min on 16 vCPUs (Intel Xeon).", "Together these used 2.9 vCPU-hours."]}}